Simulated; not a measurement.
{"formula": "CsLiFe2Cl6", "space_group": "P1", "property": "electric field gradients and quadrupole couplings", "method": {"name": "r²SCAN+U+rVV10 (U = 2.5 eV on Fe)", "program": "dft", "known_error": "In our tests on 74 crystals, none a known magnet or with a U, 83 quadrupole couplings lay typically 10% from the measured ones, but small ones can be far off, and in four salts with nearly degenerate d orbitals Fe's Mössbauer splittings were mostly 1.6 to 3 times too large."}, "notes": ["The gradients are for atoms at rest. Vzz is the tensor's principal value of largest size. A coupling is the size of eQVzz/h, for the isotope's tabulated quadrupole moment Q (Stone, IAEA, INDC(NDS)-0833, 2021). A site's number counts its element's sites in the structure's order.", "The gradients are those of the magnetic state, whose order, uneven filling of the orbitals or slight distortion can give a site a gradient or an asymmetry that the structure's symmetry forbids. Where it makes a site's atoms differ, the largest is given. An NQR line leaves out the hyperfine field of that order, which would split it.", "The remaining notes are on the crystal's structure and ground state.", "In our tests on five chlorides and bromides, the gap in r²SCAN with a U was up to 1.5 eV too narrow.", "r²SCAN+U+rVV10 can choose the wrong magnetic order, or give one to a crystal that really has none."], "caution": "Some of these results are doubtful; see the notes after them.", "structure": {"cell": {"a": 6.406, "b": 6.976, "c": 7.527, "alpha": 58.57, "beta": 78.64, "gamma": 87.32}, "sites": [["Cs", "1a", 0, 0, 0], ["Li", "1a", 0.3971, 0.5361, 0.6459], ["Fe", "1a", 0.2532, 0.3978, 0.2737], ["Fe", "1a", 0.689, 0.1261, 0.4918], ["Cl", "1a", 0.0528, 0.0475, 0.4868], ["Cl", "1a", 0.1128, 0.5416, 0.4809], ["Cl", "1a", 0.1831, 0.5251, 0.9444], ["Cl", "1a", 0.543, 0.1678, 0.7737], ["Cl", "1a", 0.5801, 0.8827, 0.406], ["Cl", "1a", 0.6254, 0.4767, 0.2009]], "relaxed_in": "r²SCAN+U+rVV10 (U = 2.5 eV on Fe)", "starting_structure": "a calculated one from the Alexandria database"}, "values": {"sites": {"Cs": {"Vzz_1e21_V_per_m2": -3.45, "asymmetry": 0.82, "isotope": "133Cs", "quadrupole_coupling_size_MHz": 0.286, "highest_NQR_line_MHz": 0.057}, "Li": {"Vzz_1e21_V_per_m2": -0.036, "asymmetry": 0.18, "isotope": "7Li", "quadrupole_coupling_size_MHz": 0.035, "highest_NQR_line_MHz": 0.018}, "Fe1": {"Vzz_1e21_V_per_m2": -14.6, "asymmetry": 0.31}, "Fe2": {"Vzz_1e21_V_per_m2": 15.0, "asymmetry": 0.67}, "Cl1": {"Vzz_1e21_V_per_m2": 7.53, "asymmetry": 0.82, "Vzz_axis": "at 33° to its shortest bond (to Fe)", "isotope": "35Cl", "quadrupole_coupling_size_MHz": 14.9, "highest_NQR_line_MHz": 8.23}, "Cl2": {"Vzz_1e21_V_per_m2": 6.77, "asymmetry": 0.5, "Vzz_axis": "towards a neighbouring Fe", "isotope": "35Cl", "quadrupole_coupling_size_MHz": 13.4, "highest_NQR_line_MHz": 6.96}, "Cl3": {"Vzz_1e21_V_per_m2": 7.71, "asymmetry": 0.15, "Vzz_axis": "towards a neighbouring Fe", "isotope": "35Cl", "quadrupole_coupling_size_MHz": 15.2, "highest_NQR_line_MHz": 7.64}, "Cl4": {"Vzz_1e21_V_per_m2": 7.5, "asymmetry": 0.35, "Vzz_axis": "towards a neighbouring Fe", "isotope": "35Cl", "quadrupole_coupling_size_MHz": 14.8, "highest_NQR_line_MHz": 7.56}, "Cl5": {"Vzz_1e21_V_per_m2": 8.24, "asymmetry": 0.37, "Vzz_axis": "towards a neighbouring Fe", "isotope": "35Cl", "quadrupole_coupling_size_MHz": 16.3, "highest_NQR_line_MHz": 8.33}, "Cl6": {"Vzz_1e21_V_per_m2": -8.07, "asymmetry": 0.25, "Vzz_axis": "at 90° to its shortest bond (to Fe)", "isotope": "35Cl", "quadrupole_coupling_size_MHz": 15.9, "highest_NQR_line_MHz": 8.05}}}, "ground_state": {"method": "r²SCAN+U+rVV10", "program": "dft", "energy_above_hull_meV_per_atom": 92, "magnetic_order": "antiferromagnetic"}, "notes_on_the_results": {"notes": ["By Löwdin's projections, Cl3's p orbital along the axis of Vzz holds 1.81 electrons, and the two across it 1.91 each on average; Cl5's p orbital along the axis of Vzz holds 1.81 electrons, and the two across it 1.92 each on average; Cl6's p orbital along the axis of Vzz holds 1.94 electrons, and the two across it 1.83 each on average. These counts move charge from anions to cations, so they compare only between sites with like neighbours, and to about 0.03 electron. In our tests an imbalance of under 0.2 electron followed the gradient poorly.", "Where the asymmetry is near 1, Vzz's sign and axis say little.", "The remaining notes are on the crystal's structure and ground state.", "The crystal's relaxation moved far from the starting structure.", "The electrons with a U may settle in several states, and this is the lowest that a search found in this cell."]}, "run_times": {"this_property": ["r²SCAN+U+rVV10 single point with electric field gradients (20 atoms, 80 k-points, spin-polarised): 2.2 min on 16 vCPUs (Intel Xeon).", "r²SCAN+U+rVV10 single point (20 atoms, 80 k-points, spin-polarised): 6.1 min on 16 vCPUs (Intel Xeon).", "Together these used 2.2 vCPU-hours."]}}